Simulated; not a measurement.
{"formula": "Hf3CoNi2", "space_group": "P4/mmm", "property": "electric field gradients and quadrupole couplings", "method": {"name": "r²SCAN", "program": "our DFT code", "known_error": "In our tests on 74 crystals, none a known magnet or with a U, 83 quadrupole couplings lay typically 10% from the measured ones, but small ones can be far off, and in four salts with nearly degenerate d orbitals Fe's Mössbauer splittings were mostly 1.6 to 3 times too large."}, "notes": ["The gradients are for atoms at rest. Vzz is the tensor's principal value of largest size. A coupling is the size of eQVzz/h, for the isotope's tabulated quadrupole moment Q (Stone, IAEA, INDC(NDS)-0833, 2021). A site's number counts its element's sites in the structure's order.", "Spin–orbit coupling is left out, which can move the gradients at and beside Hf. In our tests it moved some heavy elements' by next to nothing, and Bi's in Bi₂Se₃ by over half.", "The gradient at Ni is less sure than the known error says. In our repeats of gradients over 0.3 × 10²¹ V/m² that passed our other checks, our DFT code's and VASP's sizes differed by over a quarter at 17 of 48 sites of Ni and 12 of 44 of Ir, against 4% of all others.", "The gradients are those of the magnetic state, whose order, uneven filling of the orbitals or slight distortion can give a site a gradient or an asymmetry that the structure's symmetry forbids. Where it makes a site's atoms differ, the largest is given. An NQR line leaves out the hyperfine field of that order, which would split it.", "The remaining notes are on the crystal's structure and ground state.", "r²SCAN puts the magnetic metals Cr, Fe and Co too low in energy beside many of their compounds, so one that has been made can seem unstable, most of all where that element is among its competing phases.", "r²SCAN can give a metal moments that are too large, or that the real one lacks, and can choose the wrong order."], "caution": "Some of these results are doubtful; see the notes after them.", "values": {"sites": {"Hf1": {"Vzz_1e21_V_per_m2": -2.14, "asymmetry": 0.0, "isotope": "177Hf", "quadrupole_coupling_size_MHz": 174, "highest_NQR_line_MHz": 37.3}, "Hf2": {"Vzz_1e21_V_per_m2": null}, "Co": {"Vzz_1e21_V_per_m2": -0.49, "asymmetry": 0.0, "Vzz_axis": "along c", "isotope": "59Co", "quadrupole_coupling_size_MHz": 4.99, "highest_NQR_line_MHz": 1.07}, "Ni": {"Vzz_1e21_V_per_m2": -0.71, "asymmetry": 0.0, "isotope": "61Ni", "quadrupole_coupling_size_MHz": 2.77, "highest_NQR_line_MHz": 1.38}}}, "structure": {"cell": {"a": 3.15, "c": 9.563}, "sites": [["Hf", "1a", 0, 0, 0], ["Hf", "2g", 0, 0, 0.3337], ["Co", "1d", 0.5, 0.5, 0.5], ["Ni", "2h", 0.5, 0.5, 0.1695]], "relaxed_in": "r²SCAN", "starting_structure": "a calculated one from the Alexandria database"}, "ground_state": {"method": "r²SCAN", "program": "our DFT code", "energy_above_hull_meV_per_atom": 82, "magnetic_order": "ferromagnetic"}, "notes_on_the_results": {"notes": ["In 10²¹ V/m², Vzz comes out as +0.05 (asymmetry 0.00) at Hf2. That isn't given as a value, since it changes much with the k-points.", "By Löwdin's projections, Co's d orbitals hold 7.76 electrons, and dxy + dx²−y² − (dxz + dyz)/2 − dz² is −0.05, with z along the axis of Vzz. These counts move charge from anions to cations, so they compare only between sites with like neighbours, and to about 0.03 electron. A positive imbalance makes Vzz more positive, but uneven p orbitals, which aren't counted, often outweigh it.", "At Hf1 and Ni, a coarser mesh of k-points may change the gradient by up to a quarter, or by 0.04 × 10²¹ V/m² where it is small."]}, "run_times": {"this_property": ["Our DFT code, r²SCAN single point with electric field gradients, 2 runs (6 atoms, spin-polarised): 42 s (1,960 k-points) and 89 s (3,888 k-points) on 16 vCPUs (AMD EPYC).", "Our DFT code, r²SCAN single point (6 atoms, 968 k-points, spin-polarised): 50 s on 4 vCPUs (AMD EPYC).", "Together these used 38 vCPU-minutes."]}}